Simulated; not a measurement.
{"formula": "VSe2F5", "space_group": "P-1", "property": "altermagnetism and spin splitting", "method": {"name": "r²SCAN+U+rVV10 (U = 1 eV on V)", "program": "dft", "known_error": "Its classing of a given order agreed with a second analysis for all 137 antiferromagnets in our tests, so it is as sure as the calculated order and structure."}, "notes": ["These values belong to the calculated collinear order, which may well not be the real one, and another order would have others.", "The remaining notes are on the crystal's structure and ground state.", "The crystal's structure is within 0.1 Å of space group C2/m.", "In our tests on five chlorides and bromides, the gap in r²SCAN with a U was up to 1.5 eV too narrow. We have tested no fluoride, whose gap may be several eV too narrow.", "r²SCAN+U+rVV10 can choose the wrong magnetic order, or give one to a crystal that really has none.", "A U can give moments to a compound with one d electron that really has none, as it does the metal SrVO₃, and VO₂, whose ions really pair."], "caution": "The crystal's structure or ground state is in some doubt; see the notes after the results.", "structure": {"cell": {"a": 3.729, "b": 5.662, "c": 6.331, "alpha": 91.44, "beta": 90.23, "gamma": 109.06}, "sites": [["V", "1a", 0, 0, 0], ["Se", "2i", 0.318, 0.6338, 0.5438], ["F", "1d", 0.5, 0, 0], ["F", "2i", 0.1595, 0.3214, 0.954], ["F", "2i", 0.0345, 0.0676, 0.293]], "relaxed_in": "r²SCAN+U+rVV10 (U = 1 eV on V)", "starting_structure": "a calculated one from the Alexandria database"}, "values": {"is_altermagnet": false, "largest_spin_moment_within_a_sphere_μB": 0.75}, "ground_state": {"method": "r²SCAN+U+rVV10", "program": "dft", "energy_above_hull_meV_per_atom": 81, "magnetic_order": "antiferromagnetic"}, "notes_on_the_results": {"notes": ["In the calculated order, spins are opposed in all of the V–V pairs at 3.73 Å. The real crystal's pattern can be another.", "It isn't an altermagnet, since a translation takes one spin's atoms to the other's, which makes the two spins' bands the same at every k-point. None of the orders that were searched is one.", "The remaining notes are on the crystal's structure and ground state.", "The crystal's relaxation moved far from the starting structure."]}}